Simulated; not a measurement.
{"formula": "Rh3Zn2Al", "space_group": "Cmmm", "property": "Bader charges", "method": {"name": "r²SCAN, with Bader's analysis of the density", "program": "our DFT code", "known_error": "In our tests on over 100 crystals, our DFT code's and VASP's mean charges of an element differed by 0.01 e in the median, and by about 0.3 e at most, in perchlorates, where our DFT code's match a calculation with all the electrons."}, "notes": ["Sites are numbered by element in the order of the structure's list, and are given only where an element's atoms differ by 0.05 e or more.", "A Bader charge is not an oxidation state: in a salt it's usually smaller, and in an alloy it also counts how the atoms share the space.", "Our own script averages the atoms' charges, and gives any maximum of the density on a bond between two like atoms of a non-metal or metalloid to those atoms.", "Electrons between the atoms, as in an electride, count as an atom's unless the density has a maximum there."], "structure": {"cell": {"a": 4.212, "b": 12.633, "c": 5.969}, "sites": [["Rh", "4k", 0, 0, 0.2523], ["Rh", "8n", 0, 0.332, 0.2543], ["Zn", "2b", 0.5, 0, 0], ["Zn", "2c", 0.5, 0, 0.5], ["Zn", "4i", 0, 0.1666, 0], ["Al", "4j", 0, 0.1656, 0.5]], "relaxed_in": "r²SCAN", "starting_structure": "a calculated one from the Alexandria database"}, "values": {"mean_charges_e": {"Rh": -0.99, "Zn": 0.46, "Al": 2.06}, "charges_of_unlike_sites_e": {"Rh1": -0.88, "Rh2": -1.05}, "mean_basin_volumes_Å3": {"Rh": 17.8, "Zn": 10.4, "Al": 5.1}}, "ground_state": {"method": "r²SCAN", "program": "our DFT code", "energy_above_hull_meV_per_atom": 0, "magnetic_order": "none"}, "run_times": {"this_property": ["Our DFT code, r²SCAN single point with Bader charges (12 atoms, 540 k-points): 37 s on 4 vCPUs (AMD EPYC)."]}}